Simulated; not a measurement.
{"series": "the step X–H + H on an anion → bare X + H₂, in a cell of charge +1 (X is the site's own atom), at the dangling bonds in a stack of Si₂N₂O on Si(001)", "what_changes": "the site", "about": "These values are gathered from the members' own records, and the series may have further members that aren't given here. A pair of members is compared in the methods that have both. The methods disagree on it if two put it in opposite orders, each by more than any stated margin, and it's otherwise too close to tell if one is within that margin. Signs are counted likewise. A percentage is null where the mean size is within the margin. Agreement between methods doesn't show that they're right.", "quantities": [{"quantity": "the barrier from the start, in eV", "methods_and_checks": ["Plane-wave PAW DFT, with waves that fade out about a cutoff of 510 eV and end at 561, the one k-point (¼, ¼, ¼) and 0.01 eV of Gaussian smearing. A learned potential proposed each route, and r²SCAN and HSE06 each relaxed its ends and its elastic band, unless a member's note says otherwise. The other hybrids are single points on HSE06's path, and the other functionals on r²SCAN's. Each member has its own lowest route, so the partner atoms can differ, as well as what the series changes. A route has a start and an end. Each is this route's own local minimum, with the reactants or the products side by side, and their lowest form can lie well under it. A site alone was relaxed once from the clean stack's structure, with no search for lower forms. Against 10 measured activation energies of H₂'s reaction with dangling bonds and of the H's loss, with zero-point terms, HSE06 was 0.35 eV off on average (16% of their size). That missed our marks, but beat predicting no change between like cases. The others' mean misses were: HISS 0.36 eV (17%), r²SCAN 0.39 eV (18%). At the Si and Ge of a channel, its barriers counted from H₂ in the gas were on average 0.33 eV too low (21%), and its energies to free an H atom 0.48 eV too high (18%). Some of the measured barriers count from H₂ dissolved in the oxide, which could move that first error by 0.1 eV (6%) either way. Those are all in Si, SiGe, SiC or SiO₂, and no other material's, passivant's or step's energy was checked."], "members": [{"member": "a dangling bond on Si, backed by three Si (a centre of the Pb family), at H119, 0.8 Å into the Si from interface 1, Si(001) under Si₂N₂O", "note": "In HSE06 the end's H₂ is stretched, so it is bound to the site and not free. The two paths differ in whether Si115–H246 changes, so some of the functionals' spread may come from that.", "HSE06": 0.56, "HISS": 0.67, "r²SCAN": 0.45}, {"member": "a dangling bond on Si, backed by three Si, at H120, 1.0 Å into the Si from interface 2, Si(001) under Si₂N₂O", "note": "In HSE06 and r²SCAN the end's H₂ is stretched, so it is bound to the site and not free.", "HSE06": 0.8, "HISS": 0.93, "r²SCAN": 0.67}, {"member": "a dangling bond on Si, backed by two N and one O, at H176, 3.4 Å into the amorphous Si₂N₂O from interface 2, Si(001) under Si₂N₂O", "note": "In HSE06 and r²SCAN the step between the relaxed ends differs from its name, as N162–Si175 also forms. In r²SCAN another route's start, with the reactants placed otherwise, lies 1.25 eV under this one's, so the barrier from there is that much higher.", "HSE06": 0.46, "HISS": 0.64, "r²SCAN": 0.4}], "agreement": {"margin": 0.05, "all methods": {"on_each_member's_sign": {"agree": 3, "disagree": 0}, "on_each_pair's_order": {"agree": 2, "disagree": 0, "too_close_to_tell": 1}}, "HISS against HSE06": {"on_each_member's_sign": {"agree": 3, "disagree": 0}, "on_each_pair's_order": {"agree": 2, "disagree": 0, "too_close_to_tell": 1}, "mean_difference": 0.14, "mean_absolute_difference_as_percent_of_the_mean_size": 23.1, "mean_absolute_difference_in_changes_between_members_as_percent_of_their_mean_size": 20.6}, "r²SCAN against HSE06": {"on_each_member's_sign": {"agree": 3, "disagree": 0}, "on_each_pair's_order": {"agree": 2, "disagree": 0, "too_close_to_tell": 1}, "mean_difference": -0.1, "mean_absolute_difference_as_percent_of_the_mean_size": 16.5, "mean_absolute_difference_in_changes_between_members_as_percent_of_their_mean_size": 20.6}}}, {"quantity": "the reverse barrier, in eV", "methods_and_checks": ["Plane-wave PAW DFT, with waves that fade out about a cutoff of 510 eV and end at 561, the one k-point (¼, ¼, ¼) and 0.01 eV of Gaussian smearing. A learned potential proposed each route, and r²SCAN and HSE06 each relaxed its ends and its elastic band, unless a member's note says otherwise. The other hybrids are single points on HSE06's path, and the other functionals on r²SCAN's. Each member has its own lowest route, so the partner atoms can differ, as well as what the series changes. A route has a start and an end. Each is this route's own local minimum, with the reactants or the products side by side, and their lowest form can lie well under it. A site alone was relaxed once from the clean stack's structure, with no search for lower forms. Against 10 measured activation energies of H₂'s reaction with dangling bonds and of the H's loss, with zero-point terms, HSE06 was 0.35 eV off on average (16% of their size). That missed our marks, but beat predicting no change between like cases. The others' mean misses were: HISS 0.36 eV (17%), r²SCAN 0.39 eV (18%). At the Si and Ge of a channel, its barriers counted from H₂ in the gas were on average 0.33 eV too low (21%), and its energies to free an H atom 0.48 eV too high (18%). Some of the measured barriers count from H₂ dissolved in the oxide, which could move that first error by 0.1 eV (6%) either way. Those are all in Si, SiGe, SiC or SiO₂, and no other material's, passivant's or step's energy was checked."], "members": [{"member": "a dangling bond on Si, backed by three Si (a centre of the Pb family), at H119, 0.8 Å into the Si from interface 1, Si(001) under Si₂N₂O", "note": "In HSE06 the end's H₂ is stretched, so it is bound to the site and not free. The two paths differ in whether Si115–H246 changes, so some of the functionals' spread may come from that.", "HSE06": 0.4, "HISS": 0.45, "r²SCAN": 0.38}, {"member": "a dangling bond on Si, backed by three Si, at H120, 1.0 Å into the Si from interface 2, Si(001) under Si₂N₂O", "note": "In HSE06 and r²SCAN the end's H₂ is stretched, so it is bound to the site and not free.", "HSE06": 0.17, "HISS": 0.24, "r²SCAN": 0.12}, {"member": "a dangling bond on Si, backed by two N and one O, at H176, 3.4 Å into the amorphous Si₂N₂O from interface 2, Si(001) under Si₂N₂O", "note": "In HSE06 and r²SCAN the step between the relaxed ends differs from its name, as N162–Si175 also forms. In r²SCAN another route's start, with the reactants placed otherwise, lies 1.25 eV under this one's, so the barrier from there is that much higher.", "HSE06": 0.74, "HISS": 0.93, "r²SCAN": 0.73}], "agreement": {"margin": 0.05, "all methods": {"on_each_member's_sign": {"agree": 3, "disagree": 0}, "on_each_pair's_order": {"agree": 3, "disagree": 0}}, "HISS against HSE06": {"on_each_member's_sign": {"agree": 3, "disagree": 0}, "on_each_pair's_order": {"agree": 3, "disagree": 0}, "mean_difference": 0.103, "mean_absolute_difference_as_percent_of_the_mean_size": 23.7, "mean_absolute_difference_in_changes_between_members_as_percent_of_their_mean_size": 24.6}, "r²SCAN against HSE06": {"on_each_member's_sign": {"agree": 3, "disagree": 0}, "on_each_pair's_order": {"agree": 3, "disagree": 0}, "mean_difference": -0.0267, "mean_absolute_difference_as_percent_of_the_mean_size": 6.1, "mean_absolute_difference_in_changes_between_members_as_percent_of_their_mean_size": 7.0}}}, {"quantity": "the reaction energy, in eV", "methods_and_checks": ["Plane-wave PAW DFT, with waves that fade out about a cutoff of 510 eV and end at 561, the one k-point (¼, ¼, ¼) and 0.01 eV of Gaussian smearing. A learned potential proposed each route, and r²SCAN and HSE06 each relaxed its ends and its elastic band, unless a member's note says otherwise. The other hybrids are single points on HSE06's path, and the other functionals on r²SCAN's. Each member has its own lowest route, so the partner atoms can differ, as well as what the series changes. A route has a start and an end. Each is this route's own local minimum, with the reactants or the products side by side, and their lowest form can lie well under it. A site alone was relaxed once from the clean stack's structure, with no search for lower forms. Against 10 measured activation energies of H₂'s reaction with dangling bonds and of the H's loss, with zero-point terms, HSE06 was 0.35 eV off on average (16% of their size). That missed our marks, but beat predicting no change between like cases. The others' mean misses were: HISS 0.36 eV (17%), r²SCAN 0.39 eV (18%). At the Si and Ge of a channel, its barriers counted from H₂ in the gas were on average 0.33 eV too low (21%), and its energies to free an H atom 0.48 eV too high (18%). Some of the measured barriers count from H₂ dissolved in the oxide, which could move that first error by 0.1 eV (6%) either way. Those are all in Si, SiGe, SiC or SiO₂, and no other material's, passivant's or step's energy was checked."], "members": [{"member": "a dangling bond on Si, backed by three Si (a centre of the Pb family), at H119, 0.8 Å into the Si from interface 1, Si(001) under Si₂N₂O", "note": "In HSE06 the end's H₂ is stretched, so it is bound to the site and not free. The two paths differ in whether Si115–H246 changes, so some of the functionals' spread may come from that.", "HSE06": 0.16, "HISS": 0.21, "r²SCAN": 0.07}, {"member": "a dangling bond on Si, backed by three Si, at H120, 1.0 Å into the Si from interface 2, Si(001) under Si₂N₂O", "note": "In HSE06 and r²SCAN the end's H₂ is stretched, so it is bound to the site and not free.", "HSE06": 0.62, "HISS": 0.7, "r²SCAN": 0.55}, {"member": "a dangling bond on Si, backed by two N and one O, at H176, 3.4 Å into the amorphous Si₂N₂O from interface 2, Si(001) under Si₂N₂O", "note": "In HSE06 and r²SCAN the step between the relaxed ends differs from its name, as N162–Si175 also forms. In r²SCAN another route's start, with the reactants placed otherwise, lies 1.25 eV under this one's, so the barrier from there is that much higher.", "HSE06": -0.27, "HISS": -0.29, "r²SCAN": -0.33}], "agreement": {"margin": 0.05, "all methods": {"on_each_member's_sign": {"agree": 3, "disagree": 0}, "on_each_pair's_order": {"agree": 3, "disagree": 0}}, "HISS against HSE06": {"on_each_member's_sign": {"agree": 3, "disagree": 0}, "on_each_pair's_order": {"agree": 3, "disagree": 0}, "mean_difference": 0.0367, "mean_absolute_difference_as_percent_of_the_mean_size": 14.3, "mean_absolute_difference_in_changes_between_members_as_percent_of_their_mean_size": 11.2}, "r²SCAN against HSE06": {"on_each_member's_sign": {"agree": 3, "disagree": 0}, "on_each_pair's_order": {"agree": 3, "disagree": 0}, "mean_difference": -0.0733, "mean_absolute_difference_as_percent_of_the_mean_size": 21.0, "mean_absolute_difference_in_changes_between_members_as_percent_of_their_mean_size": 3.4}}}]}